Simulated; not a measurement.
{"material": "amorphous Ga₀.₆Dy₀.₄O₁.₅ on GaN", "family": "amorphous insulators on GaN and silicon carbide", "design": {"channel": "GaN", "host": "Ga", "guest": "Dy", "share": 0.4, "nitrogen": 0}, "what": "one periodic stack of amorphous Ga₀.₆Dy₀.₄O₁.₅ and GaN(0001), with two interfaces", "formula": "Dy19Ga149H18N120O81", "method": "Quenched from the melt with the learned potential PET-MAD, and partly relaxed in r²SCAN (our DFT code) with the channel's inner planes held. The barriers use this stack's line-up, HSE06 edges for the channel, and dielectric-dependent PBE0 edges for the vibrating glass. The channel is two mirrored halves, whose backs are capped with hydrogen and face each other across a gap.", "check_against_measurements": {"summary": "Barriers for holes were compared with 18 photoemission values from three groups, mostly of simple oxides on GaN. A change of insulator within one group's values was 0.63 eV off, against 1.03 eV for predicting no change, but among the metal oxides alone it was hardly better than predicting no change. Barriers for electrons failed the same check (1.6 eV off, no better than no change), and oxynitrides, the interface's own dipole and the other properties are unchecked.", "properties": {"barrier for holes": {"bar": "missed, with an error in a change of 0.63 eV, where 0.5 was allowed and predicting no change gives 1.03", "least_change_taken_as_resolved": "0.65 eV"}}, "failed": {"barrier for electrons": "an error in a change of 1.63 eV, against a bar of 0.50 and 1.60 for predicting no change"}}, "known_limit": "Against 12 measured cases on GaN and SiC, ten of this method's conduction edges were within about 0.8 eV, as often high as low. MgO's was about 3 eV too low, and that of an oxide of Al and Ti 1.5 eV too high. So a change in the barrier for electrons between insulators was no better than predicting none. Where our DFT code holds a lanthanide's 4f shell in the core, it uses pslibrary's PAW files with an added f projector. That projector was set by agreement with VASP, so a repeat in VASP isn't wholly independent.", "caveats": ["The learned potential treated Dy as Y. DFT has Dy with its 4f shell in the core, so the edges leave out any 4f levels.", "By our own rule, a cell is partly crystallised if its cations' strongest Bragg peak is over half a perfect crystal's. Glassy ones have 0.15 to 0.4 of it, and some lie between.", "The hybrid's gaps of these glasses can miss those of real films by about 2 eV either way. Silica's is 9.9 eV against a measured 8.9 (Afanas'ev and Stesmans, 2000), and MgO's barriers on GaN are 2.3 eV for holes and 0.1 for electrons, against a measured 1.2 and 2.8 (Supardan and colleagues, 2019)."], "against_photoemission": "This very pair wasn't compared. In the check's Ga₂O₃ on GaN, the insulator's conduction edge over the channel's valence edge is 0.38 eV below one group's measured value, and the barrier for holes is within 0.1 eV of one group's measured value. This design may miss by another amount.", "quench_ps": 13.8, "partly_crystallised": false, "strongest_bragg_peak_of_the_cations": 0.263, "barriers_ev": {"electrons": 0.87, "holes": 1.187}, "r2scan_gap_at_one_k_point_ev": 2.357, "largest_force_left_ev_angstrom": 0.055, "structure_from_learned_potential": {"lattice_angstrom": [[9.567, 5.524, 0.0], [-9.567, 5.524, 0.0], [0.0, 0.0, 47.154]], "sites_fractional": [["Ga", 0.9999, 0.5003, 0.5939], ["Ga", 0.1706, 0.8334, 0.5985], ["Ga", 0.002, 0.9988, 0.5944], ["Ga", 0.1661, 0.3314, 0.5921], ["Ga", 0.3331, 0.6639, 0.5943], ["Ga", 0.3351, 0.163, 0.596], ["Ga", 0.4932, 0.4942, 0.5934], ["Ga", 0.6693, 0.8313, 0.595], ["Ga", 0.5013, 0.9968, 0.5949], ["Ga", 0.6646, 0.3261, 0.5957], ["Ga", 0.8336, 0.6595, 0.5958], ["Ga", 0.8357, 0.1677, 0.5942], ["N", 0.1671, 0.6667, 0.5817], ["N", 0.3348, 0.9974, 0.5817], ["N", 0.1679, 0.1645, 0.5809], ["N", 0.3299, 0.4984, 0.5798], ["N", 0.5021, 0.8295, 0.5816], ["N", 0.5007, 0.3302, 0.5818], ["N", 0.6668, 0.6627, 0.5821], ["N", 0.8349, 0.9995, 0.5815], ["N", 0.6674, 0.1625, 0.5812], ["N", 0.8304, 0.494, 0.581], ["N", 0.001, 0.8299, 0.5833], ["N", 0.9999, 0.333, 0.5807], ["Ga", 0.1669, 0.6674, 0.5403], ["Ga", 0.3331, 0.9993, 0.5406], ["Ga", 0.1672, 0.166, 0.5397], ["Ga", 0.3331, 0.5004, 0.539], ["Ga", 0.5004, 0.833, 0.5401], ["Ga", 0.5001, 0.3323, 0.5402], ["Ga", 0.6672, 0.6664, 0.5403], ["Ga", 0.8335, 0.9999, 0.5399], ["Ga", 0.6665, 0.1662, 0.5399], ["Ga", 0.8325, 0.499, 0.54], ["Ga", 0.0008, 0.8325, 0.5409], ["Ga", 0.9997, 0.3335, 0.5394], ["N", 0.0, 0.5, 0.5264], ["N", 0.1667, 0.8333, 0.5264], ["N", 0.0, 0.0, 0.5264], ["N", 0.1667, 0.3333, 0.5264], ["N", 0.3333, 0.6667, 0.5264], ["N", 0.3333, 0.1667, 0.5264], ["N", 0.5, 0.5, 0.5264], ["N", 0.6667, 0.8333, 0.5264], ["N", 0.5, 0.0, 0.5264], ["N", 0.6667, 0.3333, 0.5264], ["N", 0.8333, 0.6667, 0.5264], ["N", 0.8333, 0.1667, 0.5264], ["Ga", 0.0, 0.5, 0.4849], ["Ga", 0.1667, 0.8333, 0.4849], ["Ga", 0.0, 0.0, 0.4849], ["Ga", 0.1667, 0.3333, 0.4849], ["Ga", 0.3333, 0.6667, 0.4849], ["Ga", 0.3333, 0.1667, 0.4849], ["Ga", 0.5, 0.5, 0.4849], ["Ga", 0.6667, 0.8333, 0.4849], ["Ga", 0.5, 0.0, 0.4849], ["Ga", 0.6667, 0.3333, 0.4849], ["Ga", 0.8333, 0.6667, 0.4849], ["Ga", 0.8333, 0.1667, 0.4849], ["N", 0.1667, 0.6667, 0.4713], ["N", 0.3333, 1.0, 0.4713], ["N", 0.1667, 0.1667, 0.4713], ["N", 0.3333, 0.5, 0.4713], ["N", 0.5, 0.8333, 0.4713], ["N", 0.5, 0.3333, 0.4713], ["N", 0.6667, 0.6667, 0.4713], ["N", 0.8333, 1.0, 0.4713], ["N", 0.6667, 0.1667, 0.4713], ["N", 0.8333, 0.5, 0.4713], ["N", 0.0, 0.8333, 0.4713], ["N", 1.0, 0.3333, 0.4713], ["Ga", 0.1667, 0.6667, 0.4298], ["Ga", 0.3333, 1.0, 0.4298], ["Ga", 0.1667, 0.1667, 0.4298], ["Ga", 0.3333, 0.5, 0.4298], ["Ga", 0.5, 0.8333, 0.4298], ["Ga", 0.5, 0.3333, 0.4298], ["Ga", 0.6667, 0.6667, 0.4298], ["Ga", 0.8333, 1.0, 0.4298], ["Ga", 0.6667, 0.1667, 0.4298], ["Ga", 0.8333, 0.5, 0.4298], ["Ga", 0.0, 0.8333, 0.4298], ["Ga", 1.0, 0.3333, 0.4298], ["N", 0.0, 0.5, 0.4162], ["N", 0.1667, 0.8333, 0.4162], ["N", 0.0, 0.0, 0.4162], ["N", 0.1667, 0.3333, 0.4162], ["N", 0.3333, 0.6667, 0.4162], ["N", 0.3333, 0.1667, 0.4162], ["N", 0.5, 0.5, 0.4162], ["N", 0.6667, 0.8333, 0.4162], ["N", 0.5, 0.0, 0.4162], ["N", 0.6667, 0.3333, 0.4162], ["N", 0.8333, 0.6667, 0.4162], ["N", 0.8333, 0.1667, 0.4162], ["Ga", 0.0, 0.5, 0.3747], ["Ga", 0.1667, 0.8333, 0.3747], ["Ga", 0.0, 0.0, 0.3747], ["Ga", 0.1667, 0.3333, 0.3747], ["Ga", 0.3333, 0.6667, 0.3747], ["Ga", 0.3333, 0.1667, 0.3747], ["Ga", 0.5, 0.5, 0.3747], ["Ga", 0.6667, 0.8333, 0.3747], ["Ga", 0.5, 0.0, 0.3747], ["Ga", 0.6667, 0.3333, 0.3747], ["Ga", 0.8333, 0.6667, 0.3747], ["Ga", 0.8333, 0.1667, 0.3747], ["N", 0.1667, 0.6667, 0.3611], ["N", 0.3333, 1.0, 0.3611], ["N", 0.1667, 0.1667, 0.3611], ["N", 0.3333, 0.5, 0.3611], ["N", 0.5, 0.8333, 0.3611], ["N", 0.5, 0.3333, 0.3611], ["N", 0.6667, 0.6667, 0.3611], ["N", 0.8333, 1.0, 0.3611], ["N", 0.6667, 0.1667, 0.3611], ["N", 0.8333, 0.5, 0.3611], ["N", 0.0, 0.8333, 0.3611], ["N", 1.0, 0.3333, 0.3611], ["H", 0.3333, 1.0, 0.3395], ["H", 0.1667, 0.1667, 0.3395], ["H", 0.3333, 0.5, 0.3395], ["H", 0.5, 0.8333, 0.3395], ["H", 0.6667, 0.6667, 0.3395], ["H", 0.6667, 0.1667, 0.3395], ["H", 0.8333, 0.5, 0.3395], ["H", 0.0, 0.8333, 0.3395], ["H", 1.0, 0.3333, 0.3395], ["Ga", 0.9989, 0.5023, 0.002], ["Ga", 0.1658, 0.8354, 0.0001], ["Ga", 0.9992, 0.0027, 0.9979], ["Ga", 0.166, 0.3393, 0.9979], ["Ga", 0.3301, 0.6682, 0.003], ["Ga", 0.3324, 0.1632, 0.9987], ["Ga", 0.4998, 0.501, 0.9992], ["Ga", 0.6604, 0.8306, 0.9997], ["Ga", 0.5005, 0.0024, 0.0018], ["Ga", 0.6696, 0.337, 0.002], ["Ga", 0.8309, 0.6719, 0.9997], ["Ga", 0.8318, 0.1637, 0.002], ["N", 0.163, 0.6683, 0.0149], ["N", 0.3334, 0.0017, 0.0141], ["N", 0.1671, 0.1711, 0.0112], ["N", 0.3328, 0.5, 0.0132], ["N", 0.4979, 0.8351, 0.0147], ["N", 0.4982, 0.3323, 0.0126], ["N", 0.6621, 0.6661, 0.0139], ["N", 0.831, 0.9958, 0.0131], ["N", 0.667, 0.1693, 0.0146], ["N", 0.8337, 0.5057, 0.0141], ["N", 0.9992, 0.8384, 0.0137], ["N", 0.0003, 0.3336, 0.014], ["Ga", 0.166, 0.6674, 0.0557], ["Ga", 0.333, 0.0002, 0.0552], ["Ga", 0.1665, 0.1671, 0.0539], ["Ga", 0.3333, 0.4992, 0.0548], ["Ga", 0.5004, 0.8338, 0.0556], ["Ga", 0.4993, 0.3331, 0.0546], ["Ga", 0.6662, 0.6666, 0.0549], ["Ga", 0.8334, 0.9985, 0.0547], ["Ga", 0.6667, 0.167, 0.0557], ["Ga", 0.8338, 0.5016, 0.0554], ["Ga", 0.9999, 0.8342, 0.0547], ["Ga", 0.0009, 0.3335, 0.0552], ["N", 0.0, 0.5, 0.0687], ["N", 0.1667, 0.8333, 0.0687], ["N", 0.0, 0.0, 0.0687], ["N", 0.1667, 0.3333, 0.0687], ["N", 0.3333, 0.6667, 0.0687], ["N", 0.3333, 0.1667, 0.0687], ["N", 0.5, 0.5, 0.0687], ["N", 0.6667, 0.8333, 0.0687], ["N", 0.5, 0.0, 0.0687], ["N", 0.6667, 0.3333, 0.0687], ["N", 0.8333, 0.6667, 0.0687], ["N", 0.8333, 0.1667, 0.0687], ["Ga", 0.0, 0.5, 0.1102], ["Ga", 0.1667, 0.8333, 0.1102], ["Ga", 0.0, 0.0, 0.1102], ["Ga", 0.1667, 0.3333, 0.1102], ["Ga", 0.3333, 0.6667, 0.1102], ["Ga", 0.3333, 0.1667, 0.1102], ["Ga", 0.5, 0.5, 0.1102], ["Ga", 0.6667, 0.8333, 0.1102], ["Ga", 0.5, 0.0, 0.1102], ["Ga", 0.6667, 0.3333, 0.1102], ["Ga", 0.8333, 0.6667, 0.1102], ["Ga", 0.8333, 0.1667, 0.1102], ["N", 0.1667, 0.6667, 0.1237], ["N", 0.3333, 1.0, 0.1237], ["N", 0.1667, 0.1667, 0.1237], ["N", 0.3333, 0.5, 0.1237], ["N", 0.5, 0.8333, 0.1237], ["N", 0.5, 0.3333, 0.1237], ["N", 0.6667, 0.6667, 0.1237], ["N", 0.8333, 1.0, 0.1237], ["N", 0.6667, 0.1667, 0.1237], ["N", 0.8333, 0.5, 0.1237], ["N", 0.0, 0.8333, 0.1237], ["N", 1.0, 0.3333, 0.1237], ["Ga", 0.1667, 0.6667, 0.1652], ["Ga", 0.3333, 1.0, 0.1652], ["Ga", 0.1667, 0.1667, 0.1652], ["Ga", 0.3333, 0.5, 0.1652], ["Ga", 0.5, 0.8333, 0.1652], ["Ga", 0.5, 0.3333, 0.1652], ["Ga", 0.6667, 0.6667, 0.1652], ["Ga", 0.8333, 1.0, 0.1652], ["Ga", 0.6667, 0.1667, 0.1652], ["Ga", 0.8333, 0.5, 0.1652], ["Ga", 0.0, 0.8333, 0.1652], ["Ga", 1.0, 0.3333, 0.1652], ["N", 0.0, 0.5, 0.1788], ["N", 0.1667, 0.8333, 0.1788], ["N", 0.0, 0.0, 0.1788], ["N", 0.1667, 0.3333, 0.1788], ["N", 0.3333, 0.6667, 0.1788], ["N", 0.3333, 0.1667, 0.1788], ["N", 0.5, 0.5, 0.1788], ["N", 0.6667, 0.8333, 0.1788], ["N", 0.5, 0.0, 0.1788], ["N", 0.6667, 0.3333, 0.1788], ["N", 0.8333, 0.6667, 0.1788], ["N", 0.8333, 0.1667, 0.1788], ["Ga", 0.0, 0.5, 0.2203], ["Ga", 0.1667, 0.8333, 0.2203], ["Ga", 0.0, 0.0, 0.2203], ["Ga", 0.1667, 0.3333, 0.2203], ["Ga", 0.3333, 0.6667, 0.2203], ["Ga", 0.3333, 0.1667, 0.2203], ["Ga", 0.5, 0.5, 0.2203], ["Ga", 0.6667, 0.8333, 0.2203], ["Ga", 0.5, 0.0, 0.2203], ["Ga", 0.6667, 0.3333, 0.2203], ["Ga", 0.8333, 0.6667, 0.2203], ["Ga", 0.8333, 0.1667, 0.2203], ["N", 0.1667, 0.6667, 0.2339], ["N", 0.3333, 1.0, 0.2339], ["N", 0.1667, 0.1667, 0.2339], ["N", 0.3333, 0.5, 0.2339], ["N", 0.5, 0.8333, 0.2339], ["N", 0.5, 0.3333, 0.2339], ["N", 0.6667, 0.6667, 0.2339], ["N", 0.8333, 1.0, 0.2339], ["N", 0.6667, 0.1667, 0.2339], ["N", 0.8333, 0.5, 0.2339], ["N", 0.0, 0.8333, 0.2339], ["N", 1.0, 0.3333, 0.2339], ["H", 0.3333, 1.0, 0.2555], ["H", 0.1667, 0.1667, 0.2555], ["H", 0.3333, 0.5, 0.2555], ["H", 0.5, 0.8333, 0.2555], ["H", 0.6667, 0.6667, 0.2555], ["H", 0.6667, 0.1667, 0.2555], ["H", 0.8333, 0.5, 0.2555], ["H", 0.0, 0.8333, 0.2555], ["H", 1.0, 0.3333, 0.2555], ["Dy", 0.8379, 0.0419, 0.9247], ["Dy", 0.9004, 0.5025, 0.8366], ["O", 0.5997, 0.0515, 0.8136], ["O", 0.0975, 0.2103, 0.8351], ["O", 0.7508, 0.8267, 0.9122], ["O", 0.4335, 0.5249, 0.6849], ["O", 0.6768, 0.6992, 0.7942], ["O", 0.2844, 0.9446, 0.8028], ["O", 0.308, 0.6692, 0.9642], ["O", 0.393, 0.6142, 0.7351], ["Ga", 0.1669, 0.5263, 0.7761], ["Ga", 0.8403, 0.3236, 0.9483], ["O", 0.5752, 0.5386, 0.7483], ["Ga", 0.5869, 0.3987, 0.9398], ["O", 0.706, 0.7309, 0.698], ["O", 0.3434, 0.982, 0.7359], ["Ga", 0.4472, 0.8196, 0.9446], ["O", 0.1741, 0.3637, 0.9571], ["O", 0.6713, 0.3011, 0.6347], ["O", 0.1558, 0.5854, 0.9094], ["O", 0.8631, 0.3431, 0.679], ["Dy", 0.7711, 0.0357, 0.8364], ["O", 0.8734, 0.2736, 0.9142], ["O", 0.0265, 0.1142, 0.8997], ["O", 0.2954, 0.3429, 0.7657], ["O", 0.3199, 0.1603, 0.6343], ["O", 0.159, 0.4474, 0.6779], ["Ga", 0.5453, 0.6293, 0.7163], ["O", 0.7227, 0.3832, 0.8073], ["O", 0.618, 0.8184, 0.9614], ["O", 0.9956, 0.482, 0.9626], ["Dy", 0.2995, 0.7589, 0.7261], ["O", 0.98, 0.4831, 0.6331], ["O", 0.6953, 0.052, 0.8827], ["Ga", 0.7853, 0.2526, 0.8808], ["O", 0.7241, 0.1695, 0.7533], ["O", 0.8155, 0.6196, 0.6345], ["Dy", 0.1532, 0.7521, 0.8892], ["O", 0.1085, 0.7771, 0.7186], ["O", 0.8304, 0.0236, 0.7928], ["O", 0.1129, 0.5364, 0.8417], ["O", 0.826, 0.1619, 0.9634], ["Ga", 0.1383, 0.143, 0.8676], ["O", 0.4599, 0.1904, 0.8391], ["O", 0.2997, 0.2559, 0.8883], ["O", 0.9823, 0.9231, 0.7013], ["O", 0.7056, 0.8379, 0.6343], ["Ga", 0.5302, 0.0908, 0.7436], ["O", 0.8791, 0.2653, 0.8466], ["O", 0.7444, 0.3892, 0.8733], ["Dy", 0.6545, 0.1299, 0.6655], ["O", 0.5047, 0.2106, 0.7714], ["O", 0.7812, 0.4595, 0.7346], ["O", 0.1759, 0.0758, 0.7501], ["Ga", 0.0705, 0.3618, 0.8335], ["O", 0.2084, 0.7092, 0.7735], ["Ga", 0.4315, 0.5384, 0.7687], ["Ga", 0.3448, 0.83, 0.6497], ["O", 0.8881, 0.745, 0.7543], ["Ga", 0.3105, 0.0094, 0.8388], ["Dy", 0.7469, 0.5402, 0.7761], ["Dy", 0.891, 0.3303, 0.7266], ["O", 0.3478, 0.5918, 0.7947], ["O", 0.771, 0.9127, 0.7442], ["Dy", 0.1221, 0.8529, 0.769], ["O", 0.5076, 0.9085, 0.7614], ["O", 0.7139, 0.4927, 0.682], ["O", 0.1118, 0.4779, 0.7383], ["Dy", 0.2095, 0.012, 0.7039], ["Ga", 0.8444, 0.0028, 0.6494], ["O", 0.7995, 0.0434, 0.6843], ["Ga", 0.5779, 0.2042, 0.808], ["Ga", 0.8947, 0.0149, 0.7142], ["O", 0.1612, 0.3328, 0.6326], ["O", 0.3395, 0.1599, 0.9586], ["O", 0.8267, 0.7031, 0.9618], ["Ga", 0.6097, 0.6791, 0.9346], ["O", 0.3766, 0.9099, 0.9152], ["O", 0.1921, 0.8327, 0.6367], ["Ga", 0.6157, 0.3624, 0.7111], ["Dy", 0.2285, 0.3678, 0.714], ["O", 0.1416, 0.9859, 0.8524], ["O", 0.6225, 0.5636, 0.8538], ["Ga", 0.8133, 0.4603, 0.6516], ["Dy", 0.3983, 0.8246, 0.8048], ["Ga", 0.1792, 0.1778, 0.6477], ["O", 0.516, 0.4999, 0.9597], ["O", 0.6971, 0.3526, 0.9622], ["Dy", 0.6432, 0.6301, 0.6564], ["O", 0.4745, 0.717, 0.9159], ["O", 0.4991, 0.9961, 0.9624], ["Dy", 0.8107, 0.7047, 0.8864], ["O", 0.3361, 0.6651, 0.6343], ["O", 0.0077, 0.0142, 0.9571], ["Ga", 0.8317, 0.8505, 0.7761], ["O", 0.3335, 0.8673, 0.8555], ["O", 0.5215, 0.2376, 0.9168], ["O", 0.9746, 0.7016, 0.8594], ["O", 0.0085, 0.9423, 0.7961], ["Ga", 0.9986, 0.8347, 0.9477], ["O", 0.6029, 0.1873, 0.707], ["O", 0.3932, 0.8616, 0.6865], ["O", 0.4247, 0.2876, 0.7182], ["Ga", 0.3173, 0.5064, 0.6529], ["Dy", 0.0685, 0.1667, 0.7798], ["Ga", 0.9826, 0.8322, 0.8303], ["Dy", 0.5277, 0.3553, 0.8738], ["Ga", 0.4199, 0.0697, 0.9371], ["O", 0.0101, 0.8032, 0.9107], ["Ga", 0.699, 0.0046, 0.7662], ["O", 0.1807, 0.1901, 0.6857], ["O", 0.9374, 0.675, 0.805], ["Ga", 0.6496, 0.7088, 0.8322], ["Ga", 0.3601, 0.2204, 0.7543], ["Ga", 0.0049, 0.3539, 0.6537], ["O", 0.1599, 0.852, 0.9622], ["Dy", 0.886, 0.6957, 0.7106], ["O", 0.563, 0.8123, 0.839], ["O", 0.8312, 0.8499, 0.8462], ["O", 0.4604, 0.4976, 0.6314], ["O", 0.5087, 0.9821, 0.6337], ["Dy", 0.4958, 0.856, 0.8807], ["O", 0.9972, 0.1907, 0.7328], ["O", 0.6327, 0.5339, 0.9121], ["O", 0.8537, 0.1709, 0.6347], ["Dy", 0.1989, 0.2093, 0.9315], ["O", 0.051, 0.357, 0.7933], ["O", 0.0087, 0.0257, 0.6345], ["Ga", 0.1633, 0.5234, 0.9435]]}, "structure_after_r2scan": {"lattice_angstrom": [[9.567, 5.524, 0.0], [-9.567, 5.524, 0.0], [0.0, 0.0, 47.154]], "sites_fractional": [["Ga", 0.0005, 0.5, 0.594], ["Ga", 0.1715, 0.8331, 0.5982], ["Ga", 0.0028, 0.999, 0.5947], ["Ga", 0.1665, 0.3312, 0.5924], ["Ga", 0.3338, 0.6642, 0.5947], ["Ga", 0.3356, 0.1631, 0.596], ["Ga", 0.4937, 0.4943, 0.5937], ["Ga", 0.6699, 0.8314, 0.5952], ["Ga", 0.5024, 0.9974, 0.5948], ["Ga", 0.6657, 0.326, 0.596], ["Ga", 0.8341, 0.6589, 0.5956], ["Ga", 0.8361, 0.1675, 0.5945], ["N", 0.1679, 0.6663, 0.5817], ["N", 0.3357, 0.998, 0.5817], ["N", 0.1683, 0.1646, 0.581], ["N", 0.3303, 0.4984, 0.58], ["N", 0.5026, 0.8295, 0.5816], ["N", 0.5018, 0.3306, 0.582], ["N", 0.6672, 0.6628, 0.5821], ["N", 0.8357, 0.9995, 0.5816], ["N", 0.6685, 0.163, 0.5813], ["N", 0.8314, 0.4935, 0.581], ["N", 0.0017, 0.8302, 0.5833], ["N", 0.0005, 0.3326, 0.5808], ["Ga", 0.167, 0.6673, 0.5404], ["Ga", 0.3333, 0.9995, 0.5406], ["Ga", 0.1672, 0.1661, 0.5398], ["Ga", 0.333, 0.5004, 0.5392], ["Ga", 0.5004, 0.8329, 0.5402], ["Ga", 0.5004, 0.3325, 0.5404], ["Ga", 0.6671, 0.6663, 0.5404], ["Ga", 0.8336, 0.0, 0.5401], ["Ga", 0.6667, 0.1663, 0.5401], ["Ga", 0.8325, 0.4988, 0.54], ["Ga", 0.0007, 0.8326, 0.541], ["Ga", 0.9997, 0.3334, 0.5396], ["N", 0.0, 0.5, 0.5264], ["N", 0.1667, 0.8333, 0.5264], ["N", 0.0, 0.0, 0.5264], ["N", 0.1667, 0.3333, 0.5264], ["N", 0.3333, 0.6667, 0.5264], ["N", 0.3333, 0.1667, 0.5264], ["N", 0.5, 0.5, 0.5264], ["N", 0.6667, 0.8333, 0.5264], ["N", 0.5, 0.0, 0.5264], ["N", 0.6667, 0.3333, 0.5264], ["N", 0.8333, 0.6667, 0.5264], ["N", 0.8333, 0.1667, 0.5264], ["Ga", 0.0, 0.5, 0.4849], ["Ga", 0.1667, 0.8333, 0.4849], ["Ga", 0.0, 0.0, 0.4849], ["Ga", 0.1667, 0.3333, 0.4849], ["Ga", 0.3333, 0.6667, 0.4849], ["Ga", 0.3333, 0.1667, 0.4849], ["Ga", 0.5, 0.5, 0.4849], ["Ga", 0.6667, 0.8333, 0.4849], ["Ga", 0.5, 0.0, 0.4849], ["Ga", 0.6667, 0.3333, 0.4849], ["Ga", 0.8333, 0.6667, 0.4849], ["Ga", 0.8333, 0.1667, 0.4849], ["N", 0.1667, 0.6667, 0.4713], ["N", 0.3333, 1.0, 0.4713], ["N", 0.1667, 0.1667, 0.4713], ["N", 0.3333, 0.5, 0.4713], ["N", 0.5, 0.8333, 0.4713], ["N", 0.5, 0.3333, 0.4713], ["N", 0.6667, 0.6667, 0.4713], ["N", 0.8333, 1.0, 0.4713], ["N", 0.6667, 0.1667, 0.4713], ["N", 0.8333, 0.5, 0.4713], ["N", 0.0, 0.8333, 0.4713], ["N", 1.0, 0.3333, 0.4713], ["Ga", 0.1667, 0.6667, 0.4298], ["Ga", 0.3333, 1.0, 0.4298], ["Ga", 0.1667, 0.1667, 0.4298], ["Ga", 0.3333, 0.5, 0.4298], ["Ga", 0.5, 0.8333, 0.4298], ["Ga", 0.5, 0.3333, 0.4298], ["Ga", 0.6667, 0.6667, 0.4298], ["Ga", 0.8333, 1.0, 0.4298], ["Ga", 0.6667, 0.1667, 0.4298], ["Ga", 0.8333, 0.5, 0.4298], ["Ga", 0.0, 0.8333, 0.4298], ["Ga", 1.0, 0.3333, 0.4298], ["N", 0.0, 0.5, 0.4162], ["N", 0.1667, 0.8333, 0.4162], ["N", 0.0, 0.0, 0.4162], ["N", 0.1667, 0.3333, 0.4162], ["N", 0.3333, 0.6667, 0.4162], ["N", 0.3333, 0.1667, 0.4162], ["N", 0.5, 0.5, 0.4162], ["N", 0.6667, 0.8333, 0.4162], ["N", 0.5, 0.0, 0.4162], ["N", 0.6667, 0.3333, 0.4162], ["N", 0.8333, 0.6667, 0.4162], ["N", 0.8333, 0.1667, 0.4162], ["Ga", 0.0, 0.5, 0.3747], ["Ga", 0.1667, 0.8333, 0.3747], ["Ga", 0.0, 0.0, 0.3747], ["Ga", 0.1667, 0.3333, 0.3747], ["Ga", 0.3333, 0.6667, 0.3747], ["Ga", 0.3333, 0.1667, 0.3747], ["Ga", 0.5, 0.5, 0.3747], ["Ga", 0.6667, 0.8333, 0.3747], ["Ga", 0.5, 0.0, 0.3747], ["Ga", 0.6667, 0.3333, 0.3747], ["Ga", 0.8333, 0.6667, 0.3747], ["Ga", 0.8333, 0.1667, 0.3747], ["N", 0.1667, 0.6667, 0.3611], ["N", 0.3333, 1.0, 0.3611], ["N", 0.1667, 0.1667, 0.3611], ["N", 0.3333, 0.5, 0.3611], ["N", 0.5, 0.8333, 0.3611], ["N", 0.5, 0.3333, 0.3611], ["N", 0.6667, 0.6667, 0.3611], ["N", 0.8333, 1.0, 0.3611], ["N", 0.6667, 0.1667, 0.3611], ["N", 0.8333, 0.5, 0.3611], ["N", 0.0, 0.8333, 0.3611], ["N", 1.0, 0.3333, 0.3611], ["H", 0.3333, 1.0, 0.3395], ["H", 0.1667, 0.1667, 0.3395], ["H", 0.3333, 0.5, 0.3395], ["H", 0.5, 0.8333, 0.3395], ["H", 0.6667, 0.6667, 0.3395], ["H", 0.6667, 0.1667, 0.3395], ["H", 0.8333, 0.5, 0.3395], ["H", 0.0, 0.8333, 0.3395], ["H", 1.0, 0.3333, 0.3395], ["Ga", 0.9996, 0.5038, 0.0016], ["Ga", 0.1655, 0.836, 0.9998], ["Ga", 0.9997, 0.0045, 0.9976], ["Ga", 0.1666, 0.341, 0.9975], ["Ga", 0.3309, 0.6698, 0.0026], ["Ga", 0.3325, 0.164, 0.9985], ["Ga", 0.5007, 0.5024, 0.999], ["Ga", 0.6612, 0.8322, 0.9996], ["Ga", 0.5008, 0.0035, 0.0017], ["Ga", 0.6701, 0.3381, 0.0016], ["Ga", 0.8312, 0.6737, 0.9994], ["Ga", 0.8323, 0.165, 0.0016], ["N", 0.1638, 0.6694, 0.0147], ["N", 0.3332, 0.0023, 0.014], ["N", 0.1677, 0.1727, 0.011], ["N", 0.3337, 0.5015, 0.0129], ["N", 0.4985, 0.8363, 0.0147], ["N", 0.4988, 0.3334, 0.0124], ["N", 0.6628, 0.6676, 0.0138], ["N", 0.8318, 0.9976, 0.013], ["N", 0.6676, 0.1705, 0.0144], ["N", 0.8343, 0.5072, 0.0138], ["N", 0.9993, 0.8398, 0.0135], ["N", 0.0009, 0.3351, 0.0138], ["Ga", 0.166, 0.6675, 0.0556], ["Ga", 0.3329, 0.0002, 0.055], ["Ga", 0.1665, 0.1674, 0.0538], ["Ga", 0.3333, 0.4994, 0.0547], ["Ga", 0.5003, 0.8339, 0.0556], ["Ga", 0.4993, 0.3331, 0.0545], ["Ga", 0.6663, 0.6668, 0.0548], ["Ga", 0.8335, 0.9988, 0.0546], ["Ga", 0.6667, 0.1671, 0.0555], ["Ga", 0.8338, 0.5019, 0.0552], ["Ga", 0.9997, 0.8344, 0.0545], ["Ga", 0.0009, 0.3336, 0.055], ["N", 0.0, 0.5, 0.0687], ["N", 0.1667, 0.8333, 0.0687], ["N", 0.0, 0.0, 0.0687], ["N", 0.1667, 0.3333, 0.0687], ["N", 0.3333, 0.6667, 0.0687], ["N", 0.3333, 0.1667, 0.0687], ["N", 0.5, 0.5, 0.0687], ["N", 0.6667, 0.8333, 0.0687], ["N", 0.5, 0.0, 0.0687], ["N", 0.6667, 0.3333, 0.0687], ["N", 0.8333, 0.6667, 0.0687], ["N", 0.8333, 0.1667, 0.0687], ["Ga", 0.0, 0.5, 0.1102], ["Ga", 0.1667, 0.8333, 0.1102], ["Ga", 0.0, 0.0, 0.1102], ["Ga", 0.1667, 0.3333, 0.1102], ["Ga", 0.3333, 0.6667, 0.1102], ["Ga", 0.3333, 0.1667, 0.1102], ["Ga", 0.5, 0.5, 0.1102], ["Ga", 0.6667, 0.8333, 0.1102], ["Ga", 0.5, 0.0, 0.1102], ["Ga", 0.6667, 0.3333, 0.1102], ["Ga", 0.8333, 0.6667, 0.1102], ["Ga", 0.8333, 0.1667, 0.1102], ["N", 0.1667, 0.6667, 0.1237], ["N", 0.3333, 1.0, 0.1237], ["N", 0.1667, 0.1667, 0.1237], ["N", 0.3333, 0.5, 0.1237], ["N", 0.5, 0.8333, 0.1237], ["N", 0.5, 0.3333, 0.1237], ["N", 0.6667, 0.6667, 0.1237], ["N", 0.8333, 1.0, 0.1237], ["N", 0.6667, 0.1667, 0.1237], ["N", 0.8333, 0.5, 0.1237], ["N", 0.0, 0.8333, 0.1237], ["N", 1.0, 0.3333, 0.1237], ["Ga", 0.1667, 0.6667, 0.1652], ["Ga", 0.3333, 1.0, 0.1652], ["Ga", 0.1667, 0.1667, 0.1652], ["Ga", 0.3333, 0.5, 0.1652], ["Ga", 0.5, 0.8333, 0.1652], ["Ga", 0.5, 0.3333, 0.1652], ["Ga", 0.6667, 0.6667, 0.1652], ["Ga", 0.8333, 1.0, 0.1652], ["Ga", 0.6667, 0.1667, 0.1652], ["Ga", 0.8333, 0.5, 0.1652], ["Ga", 0.0, 0.8333, 0.1652], ["Ga", 1.0, 0.3333, 0.1652], ["N", 0.0, 0.5, 0.1788], ["N", 0.1667, 0.8333, 0.1788], ["N", 0.0, 0.0, 0.1788], ["N", 0.1667, 0.3333, 0.1788], ["N", 0.3333, 0.6667, 0.1788], ["N", 0.3333, 0.1667, 0.1788], ["N", 0.5, 0.5, 0.1788], ["N", 0.6667, 0.8333, 0.1788], ["N", 0.5, 0.0, 0.1788], ["N", 0.6667, 0.3333, 0.1788], ["N", 0.8333, 0.6667, 0.1788], ["N", 0.8333, 0.1667, 0.1788], ["Ga", 0.0, 0.5, 0.2203], ["Ga", 0.1667, 0.8333, 0.2203], ["Ga", 0.0, 0.0, 0.2203], ["Ga", 0.1667, 0.3333, 0.2203], ["Ga", 0.3333, 0.6667, 0.2203], ["Ga", 0.3333, 0.1667, 0.2203], ["Ga", 0.5, 0.5, 0.2203], ["Ga", 0.6667, 0.8333, 0.2203], ["Ga", 0.5, 0.0, 0.2203], ["Ga", 0.6667, 0.3333, 0.2203], ["Ga", 0.8333, 0.6667, 0.2203], ["Ga", 0.8333, 0.1667, 0.2203], ["N", 0.1667, 0.6667, 0.2339], ["N", 0.3333, 1.0, 0.2339], ["N", 0.1667, 0.1667, 0.2339], ["N", 0.3333, 0.5, 0.2339], ["N", 0.5, 0.8333, 0.2339], ["N", 0.5, 0.3333, 0.2339], ["N", 0.6667, 0.6667, 0.2339], ["N", 0.8333, 1.0, 0.2339], ["N", 0.6667, 0.1667, 0.2339], ["N", 0.8333, 0.5, 0.2339], ["N", 0.0, 0.8333, 0.2339], ["N", 1.0, 0.3333, 0.2339], ["H", 0.3333, 1.0, 0.2555], ["H", 0.1667, 0.1667, 0.2555], ["H", 0.3333, 0.5, 0.2555], ["H", 0.5, 0.8333, 0.2555], ["H", 0.6667, 0.6667, 0.2555], ["H", 0.6667, 0.1667, 0.2555], ["H", 0.8333, 0.5, 0.2555], ["H", 0.0, 0.8333, 0.2555], ["H", 1.0, 0.3333, 0.2555], ["Dy", 0.8406, 0.0465, 0.924], ["Dy", 0.9064, 0.5083, 0.8369], ["O", 0.605, 0.059, 0.8144], ["O", 0.0994, 0.2124, 0.8346], ["O", 0.7537, 0.831, 0.9115], ["O", 0.4392, 0.5306, 0.6852], ["O", 0.6808, 0.7028, 0.7934], ["O", 0.2918, 0.951, 0.8029], ["O", 0.31, 0.6723, 0.9638], ["O", 0.4061, 0.6252, 0.7353], ["Ga", 0.1784, 0.5337, 0.7762], ["Ga", 0.8428, 0.3259, 0.948], ["O", 0.5853, 0.5441, 0.7477], ["Ga", 0.5911, 0.404, 0.9394], ["O", 0.7153, 0.7351, 0.6973], ["O", 0.3516, 0.9873, 0.7371], ["Ga", 0.45, 0.8223, 0.9443], ["O", 0.1755, 0.3655, 0.9567], ["O", 0.6736, 0.3002, 0.635], ["O", 0.1594, 0.591, 0.909], ["O", 0.8665, 0.3427, 0.6792], ["Dy", 0.7753, 0.0402, 0.8359], ["O", 0.8764, 0.2782, 0.9137], ["O", 0.0279, 0.1164, 0.8992], ["O", 0.3063, 0.3532, 0.7662], ["O", 0.3215, 0.1632, 0.6342], ["O", 0.1625, 0.4484, 0.6785], ["Ga", 0.5556, 0.6363, 0.7161], ["O", 0.7313, 0.3906, 0.8072], ["O", 0.6207, 0.8216, 0.9613], ["O", 0.9979, 0.4845, 0.9622], ["Dy", 0.3122, 0.7703, 0.7266], ["O", 0.9812, 0.4816, 0.6331], ["O", 0.6986, 0.0544, 0.8827], ["Ga", 0.7875, 0.2556, 0.8804], ["O", 0.7342, 0.175, 0.7524], ["O", 0.8156, 0.6168, 0.634], ["Dy", 0.1592, 0.7606, 0.8893], ["O", 0.1198, 0.7868, 0.719], ["O", 0.836, 0.0276, 0.7924], ["O", 0.1174, 0.54, 0.8408], ["O", 0.827, 0.1639, 0.963], ["Ga", 0.1407, 0.1463, 0.8673], ["O", 0.464, 0.1989, 0.8388], ["O", 0.3015, 0.2574, 0.8883], ["O", 0.9931, 0.9302, 0.7016], ["O", 0.7075, 0.8373, 0.6344], ["Ga", 0.5392, 0.0988, 0.7441], ["O", 0.8826, 0.2688, 0.8464], ["O", 0.7449, 0.3912, 0.8727], ["Dy", 0.6564, 0.1294, 0.6661], ["O", 0.5151, 0.2196, 0.7716], ["O", 0.7918, 0.465, 0.7346], ["O", 0.1869, 0.0852, 0.7504], ["Ga", 0.0732, 0.3647, 0.833], ["O", 0.2184, 0.7167, 0.7733], ["Ga", 0.4453, 0.5502, 0.7689], ["Ga", 0.3483, 0.8339, 0.6499], ["O", 0.8975, 0.751, 0.7539], ["Ga", 0.3173, 0.0162, 0.8389], ["Dy", 0.7565, 0.5467, 0.7757], ["Dy", 0.9027, 0.3373, 0.7264], ["O", 0.3593, 0.6023, 0.7945], ["O", 0.7795, 0.916, 0.7436], ["Dy", 0.1317, 0.8601, 0.769], ["O", 0.5175, 0.9158, 0.7615], ["O", 0.7201, 0.4958, 0.6822], ["O", 0.1235, 0.4832, 0.7383], ["Dy", 0.2205, 0.0224, 0.7053], ["Ga", 0.8453, 0.0024, 0.6497], ["O", 0.8057, 0.0467, 0.6847], ["Ga", 0.5858, 0.2128, 0.8086], ["Ga", 0.9049, 0.0214, 0.7142], ["O", 0.1615, 0.3328, 0.6328], ["O", 0.3362, 0.1567, 0.9584], ["O", 0.8259, 0.7056, 0.9613], ["Ga", 0.6156, 0.6846, 0.9345], ["O", 0.3805, 0.9145, 0.9149], ["O", 0.1943, 0.8324, 0.6363], ["Ga", 0.6237, 0.3678, 0.7117], ["Dy", 0.2384, 0.3757, 0.7148], ["O", 0.1469, 0.9902, 0.8523], ["O", 0.6255, 0.5684, 0.8536], ["Ga", 0.8154, 0.4596, 0.6519], ["Dy", 0.407, 0.833, 0.8048], ["Ga", 0.1808, 0.1788, 0.6483], ["O", 0.5199, 0.5032, 0.9595], ["O", 0.6983, 0.3535, 0.9618], ["Dy", 0.6468, 0.6299, 0.6564], ["O", 0.4779, 0.72, 0.9157], ["O", 0.4992, 0.9978, 0.9624], ["Dy", 0.8138, 0.7089, 0.8857], ["O", 0.3372, 0.6666, 0.6347], ["O", 0.0083, 0.0167, 0.9566], ["Ga", 0.8396, 0.8555, 0.7761], ["O", 0.3389, 0.8735, 0.8556], ["O", 0.5217, 0.2421, 0.9167], ["O", 0.98, 0.7061, 0.8596], ["O", 0.0161, 0.9483, 0.7958], ["Ga", 0.9982, 0.8372, 0.9472], ["O", 0.6061, 0.1912, 0.707], ["O", 0.4017, 0.8735, 0.6864], ["O", 0.4313, 0.2923, 0.7184], ["Ga", 0.3205, 0.5086, 0.6535], ["Dy", 0.0769, 0.1733, 0.7799], ["Ga", 0.9894, 0.8378, 0.8301], ["Dy", 0.5294, 0.3609, 0.8738], ["Ga", 0.4233, 0.0737, 0.937], ["O", 0.0137, 0.8108, 0.9102], ["Ga", 0.7091, 0.0098, 0.765], ["O", 0.1875, 0.1966, 0.6862], ["O", 0.9436, 0.681, 0.8051], ["Ga", 0.6546, 0.7137, 0.8317], ["Ga", 0.3707, 0.2314, 0.755], ["Ga", 0.0085, 0.3548, 0.6541], ["O", 0.1564, 0.8484, 0.9619], ["Dy", 0.8971, 0.7029, 0.7103], ["O", 0.569, 0.8185, 0.8385], ["O", 0.8357, 0.8532, 0.8457], ["O", 0.4615, 0.499, 0.6316], ["O", 0.5119, 0.9841, 0.6335], ["Dy", 0.5001, 0.8585, 0.8803], ["O", 0.0063, 0.1957, 0.7332], ["O", 0.6374, 0.5384, 0.9117], ["O", 0.8537, 0.1695, 0.6348], ["Dy", 0.1996, 0.2097, 0.9313], ["O", 0.0604, 0.3627, 0.7928], ["O", 0.0104, 0.0266, 0.6348], ["Ga", 0.1658, 0.5271, 0.9429]]}, "definitions": "The barrier for holes is the channel's valence edge less the insulator's, and that for electrons is the insulator's conduction edge less the channel's. By our own rule, the glass's valence edge passes over one filled level for every 20 anions, which in oxides usually puts it 0.2 to 0.7 eV under the highest, and with nitrogen can put it further. Its conduction edge passes over up to as many empty levels that are spread over fewer than ten atoms.", "run_times": ["r²SCAN and HSE06 on the channel's crystal in our DFT code (4 atoms): 11 s on 16 vCPUs (Intel Xeon).", "melt, quench and vibrations of the glass with PET-MAD, 6 runs (110 atoms): 1,735 to 2,980 s each on 4 vCPUs (AMD EPYC).", "r²SCAN relaxation of the glass in our DFT code, 6 runs (110 atoms): 299 to 1,157 s each on 16 vCPUs (Intel Xeon).", "levels of the glass in our DFT code, once with HSE06 and twice with dielectric-dependent PBE0, 6 runs (110 atoms): 525 to 899 s each on 16 vCPUs (Intel Xeon).", "melt and quench of the insulator on the channel with PET-MAD, 10 runs (297 atoms): 724 to 2,977 s each on 16 vCPUs (AMD EPYC, Intel Xeon).", "r²SCAN relaxation of the stack in our DFT code, 10 runs (387 atoms): 393 to 1,155 s each on 16 vCPUs (Intel Xeon)."]}